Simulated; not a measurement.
{"material": "amorphous C₅₆Si₂₆H₁₈ at 2.434 g/cm³", "nominal_atomic_percent": {"C": 56.0, "H": 18.0, "Si": 26.0}, "how_its_cells_were_made": "Learned potentials (NEPs) cooled 6 melts of about 112 atoms (starting temperature 3900 to 4000 K) at 8.5 to 35 K/ps, at the stated density. Of several coolings of each, the amorphous one of lowest energy was annealed by the learned potential PET-MAD. The amorphous ones were 4 from NEP89 and 2 from the NEP fitted to PBEsol. VASP, in r²SCAN+rVV10 without spin, then relaxed each glass's atoms at 0 K. Springs hindered gas molecules from forming while it was hot. The density is an input. So fast a quench leaves far more dangling bonds than a real film has, and the composition may really crystallise or unmix.", "cell": "Number 5 of 6. One cell's values scatter about the glass's.", "atoms_in_the_cell": {"C": 62, "H": 20, "Si": 29}, "structure": {"method": "A learned potential's quench, last relaxed in r²SCAN+rVV10 by our DFT code.", "cubic_cell_side_angstrom": 10.252, "positions_angstrom": {"C": [[6.59, 7.55, 4.84], [5.28, 1.76, 8.05], [4.75, 3.73, 3.15], [2.4, 6.14, 1.41], [1.35, 0.96, 5.18], [3.87, 5.44, 8.58], [3.75, 8.44, 9.89], [8.83, 2.3, 4.72], [5.15, 2.32, 6.71], [5.16, 4.77, 8.65], [2.95, 9.48, 6.55], [1.17, 5.19, 9.02], [2.59, 3.08, 2.88], [8.87, 1.9, 8.14], [0.25, 9.92, 1.87], [5.36, 0.36, 8.18], [0.03, 0.59, 3.0], [5.37, 7.52, 4.24], [5.8, 6.05, 6.67], [3.54, 3.65, 3.82], [5.74, 2.72, 0.96], [6.04, 4.24, 3.56], [7.47, 4.64, 7.72], [8.39, 3.4, 3.97], [10.24, 4.59, 8.45], [0.03, 3.71, 1.41], [9.8, 7.41, 0.94], [3.11, 3.85, 5.23], [2.67, 0.68, 5.81], [1.96, 9.7, 3.37], [0.53, 9.87, 8.79], [4.24, 9.15, 2.77], [8.03, 9.08, 8.67], [3.35, 2.51, 1.77], [8.08, 6.25, 5.98], [0.86, 5.24, 3.58], [4.47, 6.39, 6.38], [1.4, 6.66, 8.99], [4.63, 2.96, 1.91], [8.1, 1.04, 4.81], [1.09, 0.35, 3.96], [9.06, 8.03, 8.17], [5.13, 7.89, 2.81], [3.2, 9.23, 3.92], [3.54, 6.17, 7.34], [1.48, 9.17, 2.11], [4.21, 6.82, 4.96], [6.77, 6.61, 5.89], [7.96, 8.12, 4.5], [0.5, 5.82, 6.23], [6.29, 1.27, 0.99], [2.1, 2.55, 7.96], [10.21, 6.71, 5.08], [0.96, 6.76, 3.93], [8.44, 5.25, 6.9], [7.0, 3.31, 3.63], [6.15, 5.15, 7.71], [1.81, 8.47, 6.34], [9.8, 5.19, 7.18], [3.61, 9.91, 5.23], [8.0, 8.74, 3.12], [8.89, 7.04, 5.1]], "H": [[4.05, 5.9, 4.37], [5.54, 1.66, 5.93], [4.83, 8.31, 10.09], [3.2, 6.22, 2.15], [7.56, 8.72, 9.59], [6.04, 0.84, 1.96], [4.67, 10.14, 5.29], [3.25, 3.61, 10.24], [5.83, 0.63, 0.23], [4.59, 7.05, 2.37], [4.89, 10.02, 2.91], [3.77, 4.53, 5.76], [5.81, 8.23, 7.44], [6.63, 2.29, 3.52], [5.5, 3.34, 6.55], [6.55, 3.41, 1.23], [8.46, 1.63, 7.16], [8.58, 7.11, 7.89], [6.22, 5.29, 3.75], [1.8, 2.46, 3.31]], "Si": [[1.61, 4.53, 2.04], [7.78, 3.21, 8.87], [0.21, 2.84, 7.71], [3.18, 9.45, 1.18], [2.47, 7.67, 4.73], [0.15, 1.8, 1.51], [8.22, 9.73, 5.77], [3.76, 9.7, 8.35], [2.05, 0.85, 8.89], [8.96, 8.95, 1.5], [2.35, 1.33, 0.82], [1.01, 7.34, 2.1], [5.52, 3.09, 9.39], [0.24, 2.41, 5.49], [9.22, 4.39, 10.22], [8.4, 6.15, 1.35], [6.82, 7.98, 1.85], [8.18, 0.97, 0.94], [6.62, 9.46, 7.49], [9.07, 0.33, 9.12], [3.23, 2.34, 6.43], [0.01, 9.1, 7.01], [1.83, 6.83, 7.21], [2.58, 4.05, 9.0], [8.41, 0.33, 3.21], [2.98, 6.72, 9.93], [9.41, 4.62, 2.95], [1.3, 4.39, 5.14], [0.13, 7.93, 9.45]]}}, "density": {"method": "It's an input.", "g_per_cm3": 2.43}, "pressure": {"method": "The static pressure at that density, in r²SCAN+rVV10 by our DFT code.", "known_error": "It was within 1.5 GPa of VASP's in 19 films. It depends on the quench, and isn't a prediction of a deposited film's stress.", "gpa": 3.7}, "thermal_conductivity": {"method": "Calculated by the harmonic theory of Allen and Feldman, in r²SCAN+rVV10 without spin, by our plane-wave PAW DFT code. That relaxed the cell's atoms again at its volume, to 0.003 eV/Å, and found its force constants by perturbation theory, at 500 eV and the k-point (¼, ¼, ¼). They were interpolated to 4×4×4 wavevectors. The long-ranged forces of the Born charges are left out in this cell, where the filled and empty levels at that k-point, which may be a defect's, lie within 0.5 eV, and the levels there are smeared by 0.05 eV. A mode's diffusivity sums its couplings to the others by the heat flux, and we gave that sum's delta function a Gaussian's standard deviation of 2 meV, which is four spacings of the lower half of the modes. The modes have Bose–Einstein statistics, and the structure is frozen at every temperature. Anharmonicity, the long free paths of sound waves, any electrons' heat and a film's interfaces are left out.", "known_error": "It failed its check, and can read far too low. For 17 films of silicon nitride, silicon and carbon at room temperature, it gave a median 0.7 of the measured value, and 0.4 to 1.0 for eight in ten. It told them apart no better than one constant does. Hydrogenated silicon came out at a third of the measured value, and a bulk diamond-like carbon at under a tenth. Three carbon films read 0.8 to 1.5 at room temperature, and 0.4 to 0.9 at 100 K.", "cautions": ["Some of these results are doubtful; see the notes after them."], "at_300_k_w_per_m_k": 0.978, "along_x_y_and_z_at_300_k_w_per_m_k": [1.08, 0.905, 0.953], "by_temperature_w_per_m_k": {"100 K": 0.413, "150 K": 0.633, "200 K": 0.79, "250 K": 0.9, "300 K": 0.978, "400 K": 1.08, "500 K": 1.13, "600 K": 1.17}, "notes_on_the_results": {"cautions": ["In this cell, halving or doubling the Gaussian changes the value at 100 K by 19%."]}}, "run_times": ["r²SCAN+rVV10 relaxation, perturbation theory and Allen–Feldman sums in our DFT code (111 atoms): 503 s on 16 vCPUs (AMD EPYC)."]}